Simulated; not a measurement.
{"material": "amorphous HfO₂", "defect": "Yb in place of Hf", "method": "These results are calculated by density functional theory, in the hybrid HSE06 unless a key names another functional. The film is modelled by 6 periodic cells, with no surface, which were chosen from 12 for a low energy and a wide gap. First the learned potential PET-MAD-S 1.6 quenched them from the melt at about 70 K/ps, with springs to keep hot anions from pairing. r²SCAN then aged each by keeping whichever of over 100 local disturbances lowered it, and r²SCAN+rVV10 relaxed it to zero stress. Plain r²SCAN then relaxed its atoms once more. Each site is a random Hf atom of a cell. The film only relaxes about the defect, and isn't melted or annealed with it, so an impurity that was there during growth may be bonded otherwise. Our plane-wave PAW DFT code relaxed each charge at fixed volume and spin, first in r²SCAN (500 eV) from distorted starts and from the neighbouring charges' structures, and then in HSE06 (450 eV) from the best of those, at Γ. Spin–orbit coupling and zero-point motion are left out. Charged cells have Kumagai and Oba's correction, and vertical levels that of Gake et al., both in our own code, with the film's dielectric constants from perturbation theory in r²SCAN, at Γ in one to three of its cells.", "known_error": "In our tests, mostly on vacancies, H and main-group guests in oxides and nitrides, a site's thermodynamic level in HSE06 moved by 0.05 eV in VASP at the same structures (root mean square), by 0.2 in a cell four times as large, and by 0.2 with 60% more starts, which moved a mean of six sites by 0.1. Most hardly moved, and a few by 1 eV or more. Those starts moved HSE06's vertical levels by 0.4 eV, and formation energies in both HSE06 and r²SCAN by 0.2, apart from two sites in Si₃N₄. Where we compared them, HSE06's gaps of such cells lay from about 1.5 eV under measured ones (SiO₂ and AlN) to about 1 over (Nb₂O₅), so whether a level near an edge is in a real film's gap isn't settled.", "check_against_measurements": "In HSE06, eleven vertical levels in amorphous oxides were 0.9 eV from measured absorption, photoemission and detrapping energies (root mean square), which misses our bar of 0.6, though an absorption also has the attraction that these leave out. The error in a change was 1.2 eV, against 2.1 for predicting none. HSE06's thermodynamic levels in two silicate glasses failed against redox potentials in melts: under 80% of pairs were in order, and changes were worse than predicting none. A melt compensates each charge and these cells don't, and the errors follow the defect's charge, by about 1 eV for each unit.", "warnings": ["Where a relaxed state has an unpaired hole on the film's anions, its spin was only tried parallel to the 4f shell's."], "definitions": "A level is the Fermi level at which two relaxed charges are equal in energy, whatever barrier lies between them. A vertical level keeps the atoms of its first charge, and has no attraction between electron and hole. Each method's edges are its own highest filled and lowest empty levels of the same cell with nothing added. They can be tail states, and they and the film's own traps can lie on the miscoordinated atoms that a fast quench leaves. U is the level at which a charge gains an electron less that at which it loses one. It is given only at sites where every carrier is on or beside the defect, and the spin on the Yb changes in both steps with no bond between anions made or broken, so its mean needn't be the difference of the mean levels. A carrier counts as spread if under about half of it lies in a sphere of 15 atoms' volume. So small a cell can't hold a shallow, hydrogen-like state. A state with no unpaired electron is spin-restricted. Each method has its own state of each charge, which is the lowest that it found, except that one with a spread carrier has to be 0.7 eV lower to count, and one with a carrier trapped elsewhere 0.5 eV. Charges that weren't tried can be lower, as the film itself can trap further carriers. A bond is any contact within 0.45 Å of the covalent radii's sum that no third atom bridges at over 80°. Formation energies have the Fermi level at the method's own valence edge, and exchange atoms with fcc Yb and hcp Hf. They leave out what the glass itself gained, where undoing the defect shows a gain. If the Yb held all the change, its formal valence would be the charge plus 4. An atom's spin or share is that in its Voronoi cell.", "charges_tried": ["0", "−1", "−2"], "site": "2 of 6", "place_angstrom": [4.82, 9.37, 6.46], "bonds_of_the_Hf_that_was_there_in_r2scan": "O at 2.00, O at 2.03, O at 2.04, O at 2.13, O at 2.21, O at 2.33, O at 2.58 Å", "the_host_cells_atoms_by_number_of_bonds_in_r2scan": {"Hf": {"6": 9, "7": 20, "8": 6, "9": 1}, "O": {"2": 1, "3": 37, "4": 32, "5": 2}}, "structure_before_relaxing_made_from_the_r2scan_host": {"lattice_angstrom": [[10.716, 0.198, -0.135], [0.195, 10.856, 0.181], [-0.131, 0.181, 10.721]], "positions_angstrom": {"Hf1": [1.67, 3.96, 5.41], "Hf2": [6.84, 9.04, 3.73], "Hf3": [1.4, 0.49, 5.13], "Hf4": [10.37, 1.7, 2.47], "Hf5": [6.75, 5.89, 2.44], "Hf6": [5.94, 1.47, 8.75], "Hf7": [9.3, 11.17, 10.78], "Hf8": [10.06, 5.91, 7.61], "Hf9": [9.34, 3.9, 4.69], "Hf10": [2.89, 4.46, 9.14], "Hf11": [5.9, 4.32, 7.35], "Hf12": [5.94, 4.17, 10.67], "Hf13": [2.96, 1.64, 7.52], "Hf14": [10.06, 9.2, 4.92], "Hf15": [5.26, 6.97, 9.06], "Hf16": [3.14, 9.58, 9.57], "Hf17": [7.66, 6.71, 5.67], "Hf18": [6.6, 9.41, 0.5], "Hf19": [2.44, 4.19, 1.81], "Hf20": [9.97, 4.2, 0.06], "Hf21": [1.61, 8.99, 2.24], "Hf22": [10.19, 6.52, 2.88], "Hf23": [7.77, 9.19, 8.01], "Hf24": [6.88, 1.93, 2.2], "Hf25": [0.23, 10.12, 8.13], "Hf26": [4.4, 6.13, 4.87], "Hf27": [4.11, 7.13, 1.28], "Hf28": [2.0, 7.46, 6.84], "Hf29": [1.72, 1.21, 0.14], "Hf30": [8.98, 7.84, 10.76], "Hf31": [9.47, 2.66, 7.6], "Hf32": [4.57, 2.64, 4.63], "Hf33": [1.31, 6.86, 10.36], "Hf34": [4.22, 10.75, 2.73], "Hf35": [7.54, 0.67, 5.51], "O36": [5.91, 6.32, 6.53], "O37": [1.08, 9.46, 6.24], "O38": [8.3, 10.36, 4.19], "O39": [10.89, 7.74, 1.1], "O40": [1.42, 5.94, 8.25], "O41": [3.9, 3.96, 0.49], "O42": [8.36, 4.91, 6.44], "O43": [4.77, 8.72, 10.52], "O44": [1.63, 2.27, 1.87], "O45": [2.92, 12.92, 5.52], "O46": [9.86, 4.17, 8.78], "O47": [5.77, 6.01, 0.48], "O48": [3.08, 4.05, 3.8], "O49": [10.38, 2.18, 0.23], "O50": [2.34, 2.45, 9.4], "O51": [8.77, 2.79, 3.06], "O52": [10.02, 6.48, 9.68], "O53": [5.26, 10.09, 4.49], "O54": [4.22, 5.5, 7.98], "O55": [8.57, 6.46, 1.55], "O56": [6.48, 1.84, 4.32], "O57": [3.57, 8.38, 7.98], "O58": [6.67, 10.97, 7.29], "O59": [7.33, 10.84, 9.79], "O60": [0.13, 5.08, 4.43], "O61": [7.0, 8.8, 5.87], "O62": [0.42, 2.4, 4.34], "O63": [8.83, 2.14, 5.75], "O64": [1.35, 4.74, 10.56], "O65": [10.68, 10.97, 4.02], "O66": [6.36, 8.0, 1.96], "O67": [7.37, 2.75, 7.96], "O68": [8.59, 9.35, 1.06], "O69": [3.64, 8.67, 2.54], "O70": [2.53, 3.62, 7.25], "O71": [4.54, 1.8, 2.78], "O72": [8.55, 0.98, 1.52], "O73": [10.65, 4.05, 6.44], "O74": [2.51, 5.83, 5.66], "O75": [3.22, 0.0, 0.67], "O76": [6.55, 5.36, 8.98], "O77": [4.63, 5.95, 2.85], "O78": [8.79, 7.82, 4.11], "O79": [1.26, 8.44, 8.75], "O80": [4.18, 0.38, 8.78], "O81": [0.54, 10.55, 1.32], "O82": [3.32, 10.74, 6.54], "O83": [2.19, -0.24, 3.37], "O84": [8.21, 5.38, 3.88], "O85": [5.37, 4.34, 5.25], "O86": [2.31, 6.24, 1.68], "O87": [6.34, 3.89, 2.11], "O88": [6.27, 7.04, 4.18], "O89": [4.9, 2.24, 6.76], "O90": [5.87, 8.63, 8.04], "O91": [10.81, 4.87, 1.8], "O92": [6.27, 1.91, 0.17], "O93": [0.72, 1.14, 7.0], "O94": [8.09, 4.01, 0.23], "O95": [6.27, 10.57, 2.16], "O96": [10.72, 7.36, 6.23], "O97": [2.37, 8.43, 0.4], "O98": [3.75, 7.97, 5.53], "O99": [9.25, 10.14, 6.7], "O100": [8.51, 7.34, 7.49], "O101": [0.61, 8.02, 3.7], "O102": [9.55, 9.42, 9.36], "O103": [4.92, 3.32, 8.99], "O104": [7.22, 8.08, 9.89], "O105": [3.35, 6.57, 10.04], "O106": [1.63, 10.9, 9.43], "O107": [9.58, 1.03, 8.72], "Yb108": [4.82, 9.37, 6.46]}}, "gap_in_hse06_ev": 5.43, "gap_in_r2scan_ev": 4.33, "levels": [{"charges": "0/−1", "above_valence_edge_in_hse06_ev": 0.85, "below_conduction_edge_in_hse06_ev": 4.58, "above_valence_edge_in_r2scan_ev": 0.24, "notes_on_hse06": ["Here the spin changes on the atoms beside the Yb, and hardly on the Yb itself."]}, {"charges": "−1/−2", "above_valence_edge_in_hse06_ev": 4.84, "below_conduction_edge_in_hse06_ev": 0.59, "above_valence_edge_in_r2scan_ev": 3.37}], "vertical_levels": [{"from_charge": "0", "to_charge": "−1", "above_valence_edge_in_hse06_ev": 2.52, "below_conduction_edge_in_hse06_ev": 2.92}, {"from_charge": "−1", "to_charge": "−2", "above_valence_edge_in_hse06_ev": 5.82, "below_conduction_edge_in_hse06_ev": -0.39, "notes_on_hse06": ["Here it lies within the conduction band."]}, {"from_charge": "−2", "to_charge": "−1", "above_valence_edge_in_hse06_ev": 3.72, "below_conduction_edge_in_hse06_ev": 1.72}], "states_in_hse06": [{"charge": "0", "unpaired_electrons": 2, "carriers": "on or beside the defect", "lowest_of_the_charges_tried_at_fermi_levels": "below 0.85 eV", "formation_energy_in_r2scan_ev": 3.31, "bonds_of_the_added_Yb": "O at 2.13, O at 2.13, O at 2.15, O at 2.17, O at 2.48, O at 2.48, O at 2.49 Å", "atoms_with_most_spin": [{"atom": "Yb108", "spin": 0.99}, {"atom": "O57", "spin": 0.56, "from_the_added_atom_angstrom": 2.5, "bonds": "Hf at 2.07, Hf at 2.21, Yb at 2.48, Hf at 2.54 Å"}, {"atom": "O79", "spin": 0.34, "from_the_added_atom_angstrom": 4.3, "bonds": "Hf at 2.15, Hf at 2.27, Hf at 2.33, Hf at 2.40 Å"}], "other_minima": [{"uncorrected_energy_over_this_in_hse06_ev": 0.19, "unpaired_electrons": 2}], "unpaired_electrons_tried_in_either_method": [2], "starts": {"HSE06": 3, "r²SCAN": 9}, "failed_starts_in_either_method": {"It passed its time limit.": 1}, "largest_force_ev_per_angstrom": 0.026, "relaxed_positions_of_atoms_that_moved_over_0.15_angstrom": {"Hf13": [3.09, 1.72, 7.51], "Hf16": [3.14, 9.72, 9.71], "O57": [3.42, 8.38, 8.16], "O82": [3.08, 10.82, 6.71], "O93": [0.5, 1.15, 6.99], "Yb108": [4.81, 9.57, 6.47]}}, {"charge": "−1", "unpaired_electrons": 1, "carriers": "on or beside the defect", "lowest_of_the_charges_tried_at_fermi_levels": "above 0.85 eV and below 4.84 eV", "formation_energy_in_r2scan_ev": 3.55, "correction_included_in_hse06_ev": 0.12, "bonds_of_the_added_Yb": "O at 2.12, O at 2.14, O at 2.16, O at 2.21, O at 2.32, O at 2.49, O at 2.60 Å", "atoms_with_most_spin": [{"atom": "Yb108", "spin": 0.98}], "unpaired_electrons_tried_in_either_method": [1], "starts": {"HSE06": 1, "r²SCAN": 11}, "largest_force_ev_per_angstrom": 0.043, "relaxed_positions_of_atoms_that_moved_over_0.15_angstrom": {"O82": [3.11, 10.77, 6.72], "O93": [0.54, 1.16, 6.99]}}, {"charge": "−2", "unpaired_electrons": 0, "carriers": "on or beside the defect", "lowest_of_the_charges_tried_at_fermi_levels": "above 4.84 eV", "formation_energy_in_r2scan_ev": 6.92, "correction_included_in_hse06_ev": 0.44, "bonds_of_the_added_Yb": "O at 2.19, O at 2.26, O at 2.26, O at 2.31, O at 2.45, O at 2.65, O at 2.76 Å", "unpaired_electrons_tried_in_either_method": [0], "starts": {"HSE06": 1, "r²SCAN": 10}, "largest_force_ev_per_angstrom": 0.034, "relaxed_positions_of_atoms_that_moved_over_0.15_angstrom": {"Hf13": [3.19, 1.74, 7.59], "Hf26": [4.42, 6.26, 4.97], "O53": [5.38, 10.15, 4.41], "O57": [3.55, 8.2, 8.12], "O58": [6.84, 11.01, 7.38], "O61": [7.31, 8.81, 5.84], "O82": [2.86, 10.79, 7.09], "O84": [8.07, 5.32, 3.97], "O93": [0.36, 1.15, 6.97], "O98": [3.57, 7.96, 5.54], "O106": [1.47, 10.87, 9.58], "Yb108": [4.76, 9.62, 6.52]}}]}